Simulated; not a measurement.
{"formula": "Zr3Pd", "space_group": "Pm-3n", "property": "relaxed structure and formation energy", "method": {"name": "r²SCAN", "program": "dft", "known_error": "On alloys and other crystals with few anions or none in our tests, it missed measured formation enthalpies by 0.05 eV per atom and volumes by 1.5% on average. Its competing phases and elements may have used any of our builds. Put on one zero, their energies agreed within 0.13 meV per atom in nine of ten, but about one magnetic run in fifty ended in another state."}, "notes": ["A learned potential took the relaxation's first steps, and DFT finished it. No distortion of lower symmetry was looked for, except any that an order of spins or orbitals brings, so the crystal may be unstable against one.", "The hull is built from a list of measured and predicted phases of these elements, in the same method. Most of those were relaxed by a learned potential and then loosely by DFT, which in a few left the potential's cell as it was.", "In our tests the cohesive energies of 22 transition metals missed by 0.4 eV per atom on average, and a compound carries its elements' errors in proportion.", "The states at the Fermi level are averaged over about 0.1 eV.", "The formation energy is relative to ω-Zr (lower in r²SCAN than its usual form) and fcc Pd (ferromagnetic in r²SCAN, unlike the real metal; the moments lower that metal by about 10 meV per Pd atom)."], "values": {"formation_energy_eV_per_atom": -0.293, "energy_above_hull_meV_per_atom": 75, "cohesive_energy_eV_per_atom": 5.59, "band_gap_eV": 0.0, "states_at_fermi_level_per_eV_per_atom": 1.29, "unenhanced_sommerfeld_coefficient_mJ_per_K2_per_mol_of_atoms": 3.04, "density_g_per_cm3": 7.7, "volume_Å3_per_atom": 20.49, "magnetic_order": "none", "dimensions_of_bonding": 3, "is_polar": false, "nearest_neighbours_Å": {"Zr–Zr": 2.74, "Zr–Pd": 3.06}, "neighbours": {"Zr": "10 Zr (2 at 2.74 and 8 at 3.35 Å) and 4 Pd at 3.06 Å", "Pd": "12 Zr at 3.06 Å [icosahedron]"}, "lowest_mixture_of_other_formulas": [{"formula": "Zr2Pd", "space_group": "I4/mmm", "share_of_atoms": 0.75, "formation_energy_eV_per_atom": -0.49, "structure_is_from": "the Materials Project"}, {"formula": "Zr", "share_of_atoms": 0.25}], "energy_above_that_mixture_meV_per_atom": 75}, "structure": {"cell": {"a": 5.473}, "sites": [["Zr", "6c", 0.25, 0, 0.5], ["Pd", "2a", 0, 0, 0]], "relaxed_in": "r²SCAN", "before_relaxation": {"source": "a calculated one from the Alexandria database", "space_group": "Pm-3n", "cell": {"a": 5.489}, "sites": [["Zr", "6c", 0.25, 0, 0.5], ["Pd", "2a", 0, 0, 0]]}}, "notes_on_the_results": {"notes": ["Another structure of this formula, one from Alexandria in space group Cmcm, lies 50 meV per atom below the crystal. That structure has a formation energy of −0.343 eV per atom and 21.2 Å³ per atom, and is listed with 8 atoms in its primitive cell. On its own mesh of k-points, that structure's gap is zero in r²SCAN.", "The relaxed crystal is itself among the listed phases, one built by analogy with a form of Ti₃Pd.", "No lower state came from starting with parallel or opposed spins."]}, "run_times": {"relaxation_and_ground_state": ["The learned potential PET-MAD, first guess at the structure, which DFT may not use (8 atoms): 12 s on 4 vCPUs (AMD EPYC).", "r²SCAN single point, 14 runs: from 6 s (8 atoms, 256 k-points, light settings) to 84 s (16 atoms, 128 k-points, spin-polarised, light settings) on 4 vCPUs (Intel Xeon), summing to 5.9 min.", "r²SCAN single point, 2 runs (16 atoms, 128 k-points, spin-polarised, light settings): 8 to 11 s each on 16 vCPUs (AMD EPYC).", "r²SCAN relaxation (8 atoms, 256 k-points, 4 steps): 11 s on 4 vCPUs (Intel Xeon).", "r²SCAN single point with band energies (8 atoms, 7×7×7 k-mesh, bands at 68 k-points): 10 s on 4 vCPUs (Intel Xeon).", "Together these used 31 vCPU-minutes."]}}